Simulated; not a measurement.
{"formula": "Al2SbAs", "space_group": "I-42d", "property": "self-trapping of a carrier as a small polaron", "of": {"carrier": "hole"}, "method": {"name": "r²SCAN+rVV10 supercell at one k-point, searched from several distortions in PBEsol, with the carrier's self-interaction avoided by taking its energy from an orbital of the distorted, neutral cell and its forces from a run with a twentieth of it", "program": "VASP 6.6.1, with our DFT code for the permittivities", "known_error": "In 34 cases in oxides and halides, of which only three were free holes, it agreed with measurement on whether a carrier traps itself."}, "notes": ["A starting distortion around a single atom was calculated for Sb and As, and for no other element.", "The values leave out spin–orbit coupling.", "The remaining notes are on the crystal's structure and ground state.", "The gap in r²SCAN+rVV10 is typically 20 to 30% too narrow, by our tests.", "With spin–orbit coupling a gap in r²SCAN+rVV10 is usually too narrow, so it needn't be nearer the real one than the gap without."], "structure": {"cell": {"a": 5.914, "c": 11.784}, "sites": [["Al", "8d", 0.2763, 0.25, 0.125], ["Sb", "4a", 0, 0, 0], ["As", "4b", 0, 0, 0.5]], "relaxed_in": "r²SCAN+rVV10", "starting_structure": "a calculated one from the Alexandria database"}, "values": {"trapping_energy_eV": 0.0}, "ground_state": {"method": "r²SCAN+rVV10", "program": "our DFT code", "energy_above_hull_meV_per_atom": 18, "magnetic_order": "none"}, "notes_on_the_results": {"notes": ["The supercell has 48 atoms, and its images lie 11.1 Å apart. In that cell, at one mean-value k-point, away from Γ, VASP relaxed two starting distortions with PBEsol, in which none bound the hole, and then the likeliest of them with r²SCAN+rVV10. In r²SCAN+rVV10, at that k-point, the undistorted cell's highest filled orbital is 45% on Sb, 45% on As and 10% on Al, counting only what lies within spheres about the atoms.", "No self-trapped hole was found. From the likeliest starting structure it spread too far to count as localised in both functionals, even when the forces that it exerts on the atoms were artificially increased. So the trapping energy is given as 0. A large polaron, wider than the cell, isn't ruled out."]}, "run_times": {"this_property": ["Our DFT code, r²SCAN single point, 2 runs (8 atoms): 6 s (75 k-points) and 6 s (200 k-points) on 4 vCPUs.", "Our DFT code, r²SCAN single point with band energies, 2 runs (8 atoms, 75 k-points): 7 s (bands at 49 k-points) and 7 s (bands at 23 k-points) on 4 vCPUs.", "Our DFT code, r²SCAN DFPT Γ-point phonons, permittivity and Born charges with their ground state (8 atoms, 75 k-points, 7×7×7 k-mesh for the density and further k-points of its own for the field's response): 34 s on 16 vCPUs (AMD EPYC)."]}}